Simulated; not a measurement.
{"formula": "Y2HfFe9", "space_group": "R-3m", "property": "Bader charges", "method": {"name": "r²SCAN, with Bader's analysis of the density", "program": "our DFT code", "known_error": "In our tests on over 100 crystals, our DFT code's and VASP's mean charges of an element differed by 0.01 e in the median, and by about 0.3 e at most, in perchlorates, where our DFT code's match a calculation with all the electrons."}, "notes": ["Sites are numbered by element in the order of the structure's list, and are given only where an element's atoms differ by 0.05 e or more.", "A Bader charge is not an oxidation state: in a salt it's usually smaller, and in an alloy it also counts how the atoms share the space.", "Our own script averages the atoms' charges, and gives any maximum of the density on a bond between two like atoms of a non-metal or metalloid to those atoms.", "Electrons between the atoms, as in an electride, count as an atom's unless the density has a maximum there.", "The values leave out spin–orbit coupling.", "The remaining notes are on the crystal's structure and ground state.", "r²SCAN puts the magnetic metals Cr, Fe and Co too low in energy beside many of their compounds, so one that has been made can seem unstable, most of all where that element is among its competing phases.", "r²SCAN can give a metal moments that are too large, or that the real one lacks, and can choose the wrong order."], "structure": {"cell": {"a": 5.074, "c": 24.423}, "sites": [["Y", "6c", 0, 0, 0.1414], ["Hf", "3a", 0, 0, 0], ["Fe", "3b", 0, 0, 0.5], ["Fe", "6c", 0, 0, 0.3327], ["Fe", "18h", 0.166, 0.834, 0.413]], "relaxed_in": "r²SCAN", "starting_structure": "a guess, made by putting other elements into a known structure and scaling its cell"}, "values": {"mean_charges_e": {"Y": 1.42, "Hf": 1.51, "Fe": -0.48}, "charges_of_unlike_sites_e": {"Fe1": -0.68, "Fe2": -0.41, "Fe3": -0.48}, "mean_basin_volumes_Å3": {"Y": 14.8, "Hf": 15.9, "Fe": 15.1}}, "ground_state": {"method": "r²SCAN", "program": "our DFT code", "energy_above_hull_meV_per_atom": 95, "magnetic_order": "ferrimagnetic"}, "run_times": {"this_property": ["Our DFT code, r²SCAN single point with Bader charges (12 atoms, 500 k-points, spin-polarised): 29 s on 16 vCPUs (AMD EPYC)."]}}